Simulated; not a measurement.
{"formula": "C5H9NOS", "space_group": "P2_1/c", "property": "Bader charges", "method": {"name": "r²SCAN+rVV10, with Bader's analysis of the density", "program": "our DFT code", "known_error": "In our tests on over 100 crystals, our DFT code's and VASP's mean charges of an element differed by 0.01 e in the median, and by about 0.3 e at most, in perchlorates, where our DFT code's match a calculation with all the electrons."}, "notes": ["Sites are numbered by element in the order of the structure's list, and are given only where an element's atoms differ by 0.05 e or more.", "A Bader charge is not an oxidation state: in a salt it's usually smaller, and in an alloy it also counts how the atoms share the space.", "Our own script averages the atoms' charges, and gives any maximum of the density on a bond between two like atoms of a non-metal or metalloid to those atoms.", "The remaining notes are on the crystal's structure and ground state.", "In a crystal of molecules, the gap in r²SCAN+rVV10 was typically 35 to 45% narrower than by G₀W₀ in our tests."], "structure": {"cell": {"a": 5.553, "b": 16.665, "c": 8.429, "beta": 122.18}, "sites": [["C", "4e", 0.0625, 0.1577, 0.3729], ["C", "4e", 0.2206, 0.6259, 0.2887], ["C", "4e", 0.221, 0.6222, 0.5649], ["C", "4e", 0.3756, 0.576, 0.2199], ["C", "4e", 0.4075, 0.6926, 0.424], ["H", "4e", 0.0271, 0.1935, 0.4672], ["H", "4e", 0.0653, 0.5259, 0.3812], ["H", "4e", 0.207, 0.1086, 0.453], ["H", "4e", 0.1648, 0.1956, 0.3196], ["H", "4e", 0.2462, 0.5248, 0.1378], ["H", "4e", 0.3589, 0.7522, 0.3615], ["H", "4e", 0.3662, 0.1788, 0.0078], ["H", "4e", 0.4182, 0.6121, 0.1295], ["H", "4e", 0.4237, 0.0535, 0.1625], ["O", "4e", 0.3421, 0.6926, 0.5707], ["N", "4e", 0.1727, 0.5795, 0.4181], ["S", "4e", 0.1479, 0.5979, 0.7273]], "relaxed_in": "r²SCAN+rVV10", "starting_structure": "a measured one from the Crystallography Open Database"}, "values": {"mean_charges_e": {"C": 0.32, "H": 0.09, "O": -1.11, "N": -1.29, "S": -0.01}, "charges_of_unlike_sites_e": {"C1": -0.03, "C2": 0.39, "C3": 0.89, "C4": -0.02, "C5": 0.37, "H1": 0.04, "H2": 0.48, "H3": 0.03, "H4": 0.01, "H5": 0.01, "H6": 0.1, "H7": 0.07, "H8": 0.04, "H9": 0.03}, "mean_basin_volumes_Å3": {"C": 8.3, "H": 6.5, "O": 15.1, "N": 13.6, "S": 33.0}}, "ground_state": {"method": "r²SCAN+rVV10", "program": "our DFT code", "energy_above_hull_meV_per_atom": 137, "magnetic_order": "none"}, "notes_on_the_results": {"notes": ["The basins leave out 2% of the cell, where the density is under 0.001 electrons per bohr³.", "The remaining notes are on the crystal's structure and ground state.", "Its volume ends 6% smaller than in the measured structure from which it began. The calculation leaves out thermal and zero-point expansion."]}, "run_times": {"this_property": ["Our DFT code, r²SCAN+rVV10 single point with Bader charges (68 atoms, 72 k-points): 40 s on 16 vCPUs (AMD EPYC)."]}}